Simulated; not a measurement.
{"formula": "Mg4PdAu3", "space_group": "R-3m", "property": "surface energy and work function", "of": {"face": "(0 1 -1 8)", "termination": "Mg4PdAu3, with Mg4PdAu3 at 2.30 Å beneath it as cut"}, "method": {"name": "r²SCAN on a slab", "program": "dft", "known_error": "In our r²SCAN tests, work functions were 0.2 eV too low on average and up to 0.7 (37 faces of 16 crystals), and five elements' mean surface energies within 21% of measurement; compounds' are untested."}, "notes": ["The surface stress is rough: in our test on one face of a metal, it went from 0.8 to 1.9 N/m with the mesh and the thickness.", "The cut breaks 20.2 Mg–Au (2.74 to 2.90 Å), 13.5 Mg–Mg (3.23 to 3.27 Å), 6.7 Au–Au (3.28 Å), 6.7 Mg–Pd (2.80 Å) and 6.7 Pd–Au (3.21 Å) bonds per nm², for the two new faces together.", "The slab is bare and stoichiometric. A learned potential (PET-OMat) chose its cut and starting positions, from which r²SCAN relaxed it. A reconstruction may have been missed, and no other thickness was tried.", "The values leave out spin–orbit coupling."], "values": {"surface_energy_J_per_m2": 1.0, "work_function_eV": 4.1, "tensile_surface_stress_averaged_over_directions_N_per_m": 1.4, "outer_atoms_move_out_from_slab_middle_A": {"Au": -0.09, "Mg": 0.06, "Pd": -0.21}}, "structure": {"cell": {"a": 4.578, "c": 22.526}, "sites": [["Mg", "6c", 0, 0, 0.1241], ["Mg", "6c", 0, 0, 0.3745], ["Pd", "3a", 0, 0, 0], ["Au", "3b", 0, 0, 0.5], ["Au", "6c", 0, 0, 0.2526]], "relaxed_in": "r²SCAN", "starting_structure": "a calculated one from the Alexandria database", "slab": {"atoms": 40, "thickness_A": 11.5, "surface_cell": {"a": 4.58, "b": 12.97, "gamma": 90.0}}}, "ground_state": {"method": "r²SCAN", "program": "dft", "energy_above_hull_meV_per_atom": 0, "magnetic_order": "none"}, "run_times": {"this_property": ["The learned potential PET-OMat, first guess at the structure, which DFT may not use (8 atoms): 15 s on 4 vCPUs (Intel Xeon).", "The learned potential PET-OMat, screening and relaxations of candidate slabs, 3 runs (at most 112 atoms): from 28 s (1 face) to 2.2 min (15 faces) on 16 vCPUs (Intel Xeon), summing to 3.3 min.", "r²SCAN relaxation in a fixed cell, 5 runs (cell with vacuum): from 14 s (16 atoms, 64 k-points, 5 steps) to 99 s (24 atoms, 64 k-points, 4 steps) on 16 vCPUs, summing to 4.4 min.", "r²SCAN single point, 7 runs: from 33 s (32 atoms, 84 k-points, cell with vacuum) to 88 s (40 atoms, 60 k-points, cell with vacuum) on 16 vCPUs, summing to 6.9 min.", "r²SCAN single point, 3 runs: from 66 s (16 atoms, 144 k-points, cell with vacuum) to 3.1 min (8 atoms, 1,428 k-points) on 4 vCPUs (Intel Xeon), summing to 5.6 min.", "Together these used 4.3 vCPU-hours.", "These runs were for 5 cuts of its faces together."]}}